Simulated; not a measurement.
{"formula": "Ba2TiGe2O8", "space_group": "P4bm", "property": "relaxed structure and formation energy", "method": {"name": "r²SCAN", "program": "dft", "known_error": "On oxides and halides in our tests, it missed measured formation enthalpies by 0.07 eV per atom and volumes by 1% on average. Its competing phases and elements may have used one too. Put on one zero, their energies agreed within 0.13 meV per atom in nine of ten, but about one magnetic run in fifty ended in another state."}, "notes": ["The hull is built from a list of measured and predicted phases of these elements, in the same method. Most of those were relaxed by a learned potential and then loosely by DFT, which in a few left the potential's cell as it was.", "In our tests the cohesive energies of 22 transition metals missed by 0.4 eV per atom on average, and a compound carries its elements' errors in proportion.", "A label such as O1 counts that element's sites, in the structure's order.", "The formation energy is relative to bcc Ba, ω-Ti (lower in r²SCAN than its usual form), diamond Ge and O₂ molecules.", "Our list of phases has no other structure of this formula, so none was compared.", "In a wide-gap oxide of Ti, V, Nb, Ta, Mo or W, the gap in r²SCAN is typically 0 to 15% below the measured edge of absorption, by our tests."], "values": {"formation_energy_eV_per_atom": -2.696, "energy_above_hull_meV_per_atom": 9, "cohesive_energy_eV_per_atom": 5.71, "band_gap_eV": 4.5, "gap_is_direct": false, "least_direct_gap_eV": 4.56, "density_g_per_cm3": 4.8, "volume_Å3_per_atom": 15.84, "magnetic_order": "none", "dimensions_of_bonding": 3, "is_polar": true, "nearest_neighbours_Å": {"Ti–O": 1.69, "Ge–O": 1.71, "Ba–O": 2.72}, "neighbours": {"Ba": "10 O (8 at 2.72 to 3.05 and 2 at 3.50 Å) [3 more O at 4.13 to 4.21 Å]", "Ti": "5 O (1 at 1.69 and 4 at 1.97 Å) [TiO₅ square pyramid]", "Ge": "4 O (1 at 1.71, 2 at 1.75 and 1 at 1.79 Å) [GeO₄ tetrahedron, angles 101 to 118°]", "O1": "1 Ti at 1.69 Å and 4 Ba at 3.50 Å", "O2": "2 Ge at 1.79 Å (132° apart) and 2 Ba at 2.81 Å", "O3": "1 Ge at 1.71 Å and 3 Ba (1 at 2.72 and 2 at 2.86 Å)", "O4": "1 Ge at 1.75 Å, 1 Ti at 1.97 Å (Ge–O–Ti 135°) and 2 Ba at 2.81 and 3.05 Å"}, "shortest_distances_of_other_pairs_Å": {"Ge–Ge": 3.27, "Ti–Ge": 3.43, "Ba–Ge": 3.53}, "lowest_mixture_of_other_formulas": [{"formula": "BaTiO3", "space_group": "R3m", "share_of_atoms": 0.385, "formation_energy_eV_per_atom": -3.408, "structure_is_from": "the Materials Project"}, {"formula": "BaGe4O9", "space_group": "P321", "share_of_atoms": 0.359, "formation_energy_eV_per_atom": -2.097, "structure_is_from": "the Materials Project"}, {"formula": "BaGeO3", "space_group": "C2/c", "share_of_atoms": 0.256, "formation_energy_eV_per_atom": -2.502, "structure_is_from": "OQMD"}], "energy_above_that_mixture_meV_per_atom": 9}, "measured": ["Measured at an unlisted temperature, in space group Cmm2: a = 12.292 Å, b = 12.310 Å and c = 5.366 Å (Nippon Kagaku Kaishi, page 1557, 1981; COD 1535735). The relaxed volume is 1.5% larger. The relaxed crystal is more symmetric than the measured one: its cell's shape differs by strains of up to 0.5%, and its atoms are displaced by up to 0.10 Å.", "Measured: density 4.89 g/cm³ (fresnoite type, powder, X-ray).", "Measured on Ba2TiGe2O8 (Cmm2): volume 15.61 Å³/atom (diffraction)."], "structure": {"cell": {"a": 8.762, "c": 5.365}, "sites": [["Ba", "4c", 0.172, 0.672, 0], ["Ti", "2a", 0, 0, 0.4425], ["Ge", "4c", 0.3681, 0.8681, 0.4784], ["O", "2a", 0, 0, 0.7568], ["O", "2b", 0.5, 0, 0.3414], ["O", "4c", 0.3729, 0.8729, 0.7972], ["O", "8d", 0.0806, 0.1985, 0.3296]], "relaxed_in": "r²SCAN", "before_relaxation": {"source": "a measured one from the Crystallography Open Database", "space_group": "Cmm2", "cell": {"a": 12.292, "b": 12.31, "c": 5.366}, "sites": [["Ba", "4d", 0.1723, 0, 0], ["Ba", "4e", 0, 0.3277, 0.0007], ["Ti", "4c", 0.25, 0.25, 0.5377], ["Ge", "4d", 0.3695, 0, 0.5037], ["Ge", "4e", 0, 0.1325, 0.5142], ["O", "2a", 0, 0, 0.6548], ["O", "2b", 0, 0.5, 0.6348], ["O", "4c", 0.25, 0.25, 0.2177], ["O", "4d", 0.3734, 0, 0.189], ["O", "4e", 0, 0.1246, 0.1925], ["O", "8f", 0.1143, 0.1914, 0.6548], ["O", "8f", 0.1922, 0.3924, 0.6368]]}}, "notes_on_the_results": {"notes": ["DFT reaches this structure both by itself and after a learned potential has taken the relaxation's first steps. No distortion of lower symmetry was looked for, except any that an order of spins or orbitals brings, so the crystal may be unstable against one.", "The crystal's relaxation began in space group Cmm2 with 26 atoms in the primitive cell, and ended within 0.03 Å of the higher symmetry of space group P4bm.", "Through its 10 O, Ba shares faces with 5 Ba, edges with 2 Ti and 3 Ge, and corners with 2 Ba, 2 Ti and 3 Ge. Through its 5 O, Ti shares edges with 4 Ba, and corners with 4 Ba and 4 Ge. Through its 4 O, Ge shares edges with 3 Ba, and corners with 3 Ba, 2 Ti and 1 Ge (Ge–O–Ge 132°).", "The relaxed crystal is itself among the listed phases, one from the Materials Project, and the Materials Project or the COD lists a sample in its space group.", "No moments survive from a start with parallel spins.", "The band gap is indirect, from a point near k = (0.25, 0.25, 0) to Γ. At their nearest, the two edges' k-points lie 0.25 Å⁻¹ apart. The least direct gap lies at Γ. Here k is in the reciprocal axes of the conventional cell."]}, "run_times": {"relaxation_and_ground_state": ["r²SCAN single point, 2 runs (26 atoms, 24 k-points, spin-polarised): 41 to 42 s each on 4 vCPUs (Intel Xeon).", "r²SCAN relaxation, 2 runs (26 atoms): 20 s (24 k-points, 8 steps) and 25 s (90 k-points, 2 steps) on 16 vCPUs (Intel Xeon).", "r²SCAN relaxation (26 atoms, 16 k-points, 5 steps): 25 s on 4 vCPUs (Intel Xeon).", "r²SCAN single point with band energies, 2 runs (26 atoms, 24 k-points): 18 s (bands at 34 k-points) and 27 s (bands at 56 k-points) on 16 vCPUs (Intel Xeon).", "Together these used 31 vCPU-minutes."]}}